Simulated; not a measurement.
{"formula": "K3SbS3", "space_group": "P2_13", "property": "relaxed structure and formation energy", "method": {"name": "r²SCAN+rVV10", "program": "dft", "known_error": "On compounds with a large volume per atom in our tests, it missed measured formation enthalpies by 0.06 eV per atom and volumes by 1.7% on average. Its competing phases and elements may have used one too. Put on one zero, their energies agreed within 0.13 meV per atom in nine of ten, but about one magnetic run in fifty ended in another state."}, "notes": ["A learned potential took the relaxation's first steps, and DFT finished it. No distortion of lower symmetry was looked for, except any that an order of spins or orbitals brings, so the crystal may be unstable against one.", "The values with spin–orbit coupling rest on a further run, with no atom moved. All the others leave it out.", "The hull is built from a list of measured and predicted phases of these elements, in the same method. Most of those were relaxed by a learned potential and then loosely by DFT, which in a few left the potential's cell as it was.", "A label such as K1 counts that element's sites, in the structure's order.", "The formation energy is relative to bcc K, rhombohedral Sb and orthorhombic S₈.", "The gap in r²SCAN+rVV10 is typically 20 to 30% too narrow, by our tests."], "structure": {"cell": {"a": 9.386}, "sites": [["K", "4a", 0.0611, 0.0611, 0.0611], ["K", "4a", 0.5669, 0.5669, 0.5669], ["K", "4a", 0.8226, 0.8226, 0.8226], ["Sb", "4a", 0.2805, 0.2805, 0.2805], ["S", "12b", 0.0321, 0.2537, 0.3511]], "relaxed_in": "r²SCAN+rVV10", "before_relaxation": {"source": "a calculated one from the Materials Project", "space_group": "P2_13", "cell": {"a": 9.492}, "sites": [["K", "4a", 0.0601, 0.0601, 0.0601], ["K", "4a", 0.565, 0.565, 0.565], ["K", "4a", 0.8229, 0.8229, 0.8229], ["Sb", "4a", 0.2788, 0.2788, 0.2788], ["S", "12b", 0.0329, 0.254, 0.3489]]}}, "values": {"formation_energy_eV_per_atom": -1.173, "energy_above_hull_meV_per_atom": 0, "cohesive_energy_eV_per_atom": 3.29, "band_gap_eV": 3.01, "gap_is_direct": false, "least_direct_gap_eV": 3.1, "density_g_per_cm3": 2.69, "volume_Å3_per_atom": 29.53, "magnetic_order": "none", "formation_energy_with_spin_orbit_eV_per_atom": -1.171, "band_gap_with_spin_orbit_eV": 2.98, "least_direct_gap_with_spin_orbit_eV": 3.04, "dimensions_of_bonding": 3, "is_polar": false, "nearest_neighbours_Å": {"Sb–S": 2.44, "K–S": 3.12}, "neighbours": {"K1": "6 S (3 at 3.13 and 3 at 3.28 Å) [KS₆ octahedron, angles 70 to 105°]", "K2": "6 S (3 at 3.12 and 3 at 3.29 Å)", "K3": "6 S (3 at 3.41 and 3 at 3.42 Å) [KS₆ octahedron, angles 84 to 106°]", "Sb": "3 S at 2.44 Å [SbS₃ trigonal pyramid]", "S": "1 Sb at 2.44 Å and 6 K at 3.12 to 3.42 Å"}, "shortest_distances_of_other_pairs_Å": {"K–Sb": 3.57, "K–K": 3.69}, "lowest_mixture_of_other_formulas": [{"formula": "K3SbS4", "space_group": "Cmc2_1", "share_of_atoms": 0.686, "formation_energy_eV_per_atom": -1.079, "structure_is_from": "the Materials Project"}, {"formula": "K2S", "space_group": "Fm-3m", "share_of_atoms": 0.257, "formation_energy_eV_per_atom": -1.27, "structure_is_from": "the Materials Project"}, {"formula": "Sb", "share_of_atoms": 0.057}], "energy_above_that_mixture_meV_per_atom": -107}, "notes_on_the_results": {"notes": ["Learned potentials relaxed some other structures of this formula and put them higher, and DFT didn't calculate them. The nearest is in space group Pna2_1, and is estimated to lie about 70 meV per atom higher.", "The relaxed crystal is itself among the listed phases, one from the Materials Project, and the Materials Project or the COD lists a sample in its space group.", "No moments survive from a start with parallel spins.", "The band gap is indirect, from a point near k = (0.4, 0, 0) to a point near k = (0.48, 0.48, 0.48). The least direct gap lies at a point near k = (0.3, 0.3, 0.3). Here k is in the reciprocal axes of the conventional cell."]}, "run_times": {"relaxation_and_ground_state": ["r²SCAN+rVV10 single point, 2 runs (28 atoms): 11 s (54 k-points) and 19 s (3×3×3 k-mesh, spin-polarised) on 16 vCPUs (AMD EPYC).", "r²SCAN+rVV10 single point (28 atoms, 3×3×3 k-mesh): 26 s on 4 vCPUs (AMD EPYC).", "r²SCAN+rVV10 relaxation (28 atoms, 3×3×3 k-mesh, 5 steps): 24 s on 16 vCPUs (AMD EPYC).", "r²SCAN+rVV10 single point with band energies, 3 runs (28 atoms, 3×3×3 k-mesh): from 18 s (bands at 11 k-points) to 67 s (bands at 71 k-points) on 16 vCPUs (AMD EPYC), summing to 1.9 min.", "r²SCAN+rVV10+SOC single point with band energies, 2 runs (28 atoms, 3×3×3 k-mesh, bands at 12 k-points): 40 to 58 s each on 16 vCPUs (AMD EPYC).", "Together these used 73 vCPU-minutes."]}}